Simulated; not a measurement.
{"property": "adsorption energy", "adsorbate": "SiH2I2", "adsorbate_name": "diiodosilane", "adsorbate_formula": "H2I2Si", "surface": "bare Al(111)", "series": ["Adsorption of SiH2I2 on the close-packed faces of bare metals, changing the metal"], "definition": "The energy of the slab with one adsorbate, less those of the relaxed clean slab and the free adsorbate, so that a negative one means binding. It has no zero-point, thermal or spin–orbit term.", "method": "Plane-wave PAW DFT, with a dipole correction and Gaussian smearing of 0.2 eV, extrapolated to none. r²SCAN+rVV10 relaxed the slabs at a cutoff of 570 eV with a shifted 2×2 mesh, and their energies are single points with a Γ-centred 3×3 mesh. rev-vdW-DF2 and vdW-DF2 each relaxed the lowest structure and its references again, with no search of its own (so a looser form may be lower in it) and with the slab scaled to its own lattice, at 510 eV (570 for vdW-DF2). The free adsorbate is in a box, at Γ with 0.01 eV of smearing. The DFT code's cutoffs are the middle of a smooth edge, and its single points have its search for lower electronic states. The slab's runs have no spin.", "slab": "The slab was cut from the bulk crystal, with 4 atomic layers. The lowest 2 are held at the bulk's places. Its cell has 64 Al, and one adsorbate on one side, which is 0.91 per nm².", "search": "The learned potential PET-MAD with D3 and another learned potential proposed poses from 208 starts and 48 further moves. DFT took a few steps in 10 trials, and went on to relax 2. The search was for the whole molecule, and didn't look for its reactions, whose products may lie much lower. Starts were put in contact, so a barrier may lie between the gas and a structure here.", "known_errors": "Against 16 measured energies of NH₃ and small organic molecules on Cu, Ag, Au and Pt, r²SCAN+rVV10 failed our check. It missed them by 0.22 eV on average (31% of their mean), always binding too strongly, and changes between like cases by 0.22 eV (42%). The other methods' errors in the energies were 11% in rev-vdW-DF2, 34% in vdW-DF2 and 55% in RPBE (4 cases). None of those adsorbates had Si. Against the RPA on its own structures, on Cu, Ru, Mo and TiN, r²SCAN+rVV10 bound molecules more strongly by 0.42 eV on average (44%, in 38 cases), and atoms and radicals by 0.45 eV (12%, in 17). rev-vdW-DF2 did so by 21% and 13%. In 70 random cases, two searches that were at least as thorough as this one differed by over 0.05 eV in five (by up to 1.2 eV, or about 50%), and in a sixth only one of them found a minimum with the molecule whole. So a lower structure is missed in a few per cent or more. In 25 cases, 1.3 to 2 times the area moved the energy by 0.02 eV on average (1%), and 0.19 at most. On ten metallic faces two more held layers moved CO's and O's energies by 0.06 eV on average (2%), and by 0.13 at most.", "adsorption_energy_eV": {"r²SCAN+rVV10": -1.39, "rev-vdW-DF2": -1.55, "vdW-DF2": -1.18}, "agreement": "The 3 functionals agree on the sign. They span 0.37 eV, or 27% of r²SCAN+rVV10's value.", "log10_of_the_desorption_rate_per_s": {"about": "Only an estimate, which takes the binding energy for the barrier. Its prefactor of 1e16 per second is assumed, and could be off by two or three powers of ten. Each 0.1 eV of error in the energy is about another, and r²SCAN+rVV10 mostly binds too strongly, so the true rate is probably higher, and may lie outside the range. A reaction may come first.", "150 °C": {"r²SCAN+rVV10": -1, "range_over_the_functionals": [-2, 2]}, "300 °C": {"r²SCAN+rVV10": 4, "range_over_the_functionals": [2, 6]}}, "in_r²SCAN+rVV10": {"geometry": {"about": "A bond here is a distance within 0.4 Å of the sum of two covalent radii, or 0.3 Å with H.", "binding": "2 of its I are each bonded to 1 Al of the surface; its Si is bonded to 1 Al of the surface.", "bonds_to_the_surface": {"adsorbate I (which had bonds to 1 Si) to surface Al": {"ang": [2.75, 2.75], "bond_index_ICOBI": [0.55, 0.55]}, "adsorbate Si (which had bonds to 2 H and 2 I) to surface Al": {"ang": [2.52], "bond_index_ICOBI": [0.75]}}, "height_of_its_lowest_Si_over_the_outermost_Al_ang": 2.75, "its_most_changed_bonds_free_and_adsorbed_ang": {"I–Si": [[2.435, 2.863], [2.435, 2.862]], "Si–H": [[1.475, 1.485], [1.475, 1.485]]}, "largest_move_in_the_slab_but_for_H_ang": {"Al": 0.22}, "shortest_distance_to_its_periodic_images_ang": 5.56}, "parts_of_the_energy_eV": {"straining_the_slab": 0.14, "straining_the_adsorbate": 2.93, "between_its_periodic_images_without_the_slab": -0.01, "joining_the_two_in_those_shapes": -4.45}, "rVV10's_term_within_the_whole_eV": -0.4, "bader_charges_e": {"warning": "Some basins in these runs were ill defined or lay off the nuclei, so these charges are less sure than usual.", "net_on_the_adsorbate's_atoms": -1.39, "at_its_closest_bonds_before_and_after": {"adsorbate I (which had bonds to 1 Si)": [-0.59, -0.63], "adsorbate Si (which had bonds to 2 H and 2 I)": [2.51, 1.22], "surface Al": [0.01, 0.46]}}, "dipole_of_the_free_adsorbate_debye": 0.78, "work_function_clean_and_covered_eV": [4.17, 4.59], "vibrations": {"about": "Harmonic and unscaled. The slab is fixed but for atoms bonded to the adsorbate (unless 6.5 or more times as heavy as their partner), so some modes are partly the slab's. The zero-point change is with all of it fixed. The adsorbed list has only modes with over 12% of their kinetic energy on the adsorbate, so it may lack the Al–I and Al–Si stretching against the surface, in which mostly the slab's lighter atom moves. Modes against the surface are rough, and those under 100 cm⁻¹ aren't listed.", "free_per_cm": [2261, 2242, 929, 792, 664, 497, 395, 326], "adsorbed_per_cm": [2210, 2180, 866, 713, 694, 358, 333, 222, 122, 105], "change_of_zero_point_energy_on_adsorption_eV": -0.02}, "other_relaxed_structures": [{"binding": "It is split into H2ISi (bonded to the surface's Al) and I (bonded to the surface's Al). Within the adsorbate 1 I–Si bond opened.", "energy_from_the_same_zero_eV": -1.36}], "structure": {"about": "In Å, from the slab's nearest atom, with z along the outward normal.", "cell_ang": [[11.281, 0.0, 0.0], [-5.641, 9.77, 0.0], [0.0, 0.0, 28.0]], "adsorbate": ["Si 0.00 0.00 2.52", "H 1.05 0.62 3.37", "H -1.05 -0.61 3.38", "I -1.45 2.46 2.67", "I 1.44 -2.47 2.69"], "nearest_atoms_of_the_slab": ["Al 0.00 0.00 0.00", "Al 1.42 -2.47 -0.06", "Al -1.43 2.47 -0.08", "Al 1.41 2.45 -0.28", "Al 2.82 0.00 -0.28", "Al -1.44 -2.46 -0.27", "Al -2.85 -0.01 -0.28", "Al -4.26 2.44 -0.27", "Al -2.82 4.89 -0.31", "Al 4.24 -2.45 -0.28"]}}, "as_the_other_functionals_relaxed_it": {"rev-vdW-DF2": {"lattice_longer_by_percent": 1.3, "bond_from_its_I_to_Al_ang": 2.76}, "vdW-DF2": {"lattice_longer_by_percent": 2.6, "bond_from_its_I_to_Al_ang": 2.79}}, "orbital_levels_from_the_vacuum_eV": {"about": "An empty level within 1.2 eV of the vacuum is left out.", "r²SCAN+rVV10": {"free_adsorbate": {"highest_filled": -6.93, "lowest_empty": -2.03}}}, "runs_below": "They are those on the slab with its adsorbate, and any that ran out of memory. The references' had like inputs, and are left out with their warnings. The first steps were stopped after six on purpose, which the DFT code can call a failure.", "run_times": ["relaxations with a learned potential, and not DFT (69 atoms): 14 s on one shared H100.", "search for poses with the learned potential PET-MAD-S 1.6.0 and D3 (69 atoms): 704 s on 16 vCPUs (AMD EPYC).", "r²SCAN+rVV10 first steps from several poses in the DFT code, 3 runs (69 atoms): 181 to 631 s each on 8 vCPUs (AMD EPYC, Intel Xeon).", "r²SCAN+rVV10 relaxation (69 atoms): 103 s on 8 vCPUs (Intel Xeon).", "r²SCAN+rVV10 forces at displaced structures, for vibrations, in the DFT code (69 atoms): 1,040 s on 8 vCPUs (AMD EPYC).", "r²SCAN+rVV10 single point, 2 runs (69 atoms): 85 to 219 s each on 8 vCPUs (Intel Xeon).", "rev-vdW-DF2 relaxation (69 atoms): 123 s on 8 vCPUs (Intel Xeon).", "rev-vdW-DF2 single point (69 atoms): 40 s on 8 vCPUs (AMD EPYC).", "vdW-DF2 relaxation (69 atoms): 157 s on 8 vCPUs (Intel Xeon).", "vdW-DF2 single point (69 atoms): 42 s on 8 vCPUs (AMD EPYC)."]}